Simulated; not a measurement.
{"formula": "NaCeO2", "space_group": "I4_1/amd", "property": "electric field gradients and quadrupole couplings", "method": {"name": "r²SCAN+U (U = 1 eV on Ce)", "program": "dft", "known_error": "In our tests on 74 crystals, none a known magnet or with a U, 83 quadrupole couplings lay typically 10% from the measured ones, but small ones can be far off, and in four salts with nearly degenerate d orbitals Fe's Mössbauer splittings were mostly 1.6 to 3 times too large."}, "notes": ["The gradients are for atoms at rest. Vzz is the tensor's principal value of largest size. A coupling is the size of eQVzz/h, for the isotope's tabulated quadrupole moment Q (Stone, IAEA, INDC(NDS)-0833, 2021).", "Spin–orbit coupling is left out, which can move the gradients at and beside Ce. In our tests it moved some heavy elements' by next to nothing, and Bi's in Bi₂Se₃ by over half.", "The gradients are those of the magnetic state, whose order, uneven filling of the orbitals or slight distortion can give a site a gradient or an asymmetry that the structure's symmetry forbids. Where it makes a site's atoms differ, the largest is given. An NQR line leaves out the hyperfine field of that order, which would split it.", "The remaining notes are on the crystal's structure and ground state.", "In our tests on UO₂, CeO₂ and CeF₃, the gap in r²SCAN+U was about 1 to 3 eV too narrow (against the measured gaps in Chen and Kaltsoyannis, J. Phys. Chem. C 126, 11426, 2022; Lukens et al., Chemical Science, 2023; and Itoh et al., Journal of Luminescence, 2009).", "r²SCAN+U can choose the wrong magnetic order, or give one to a crystal that really has none."], "caution": "The crystal's structure or ground state is in some doubt; see the notes after the results.", "values": {"sites": {"Na": {"Vzz_1e21_V_per_m2": 2.13, "asymmetry": 0.0, "Vzz_axis": "along c", "isotope": "23Na", "quadrupole_coupling_size_MHz": 5.35, "highest_NQR_line_MHz": 2.67}, "Ce": {"Vzz_1e21_V_per_m2": null}, "O": {"Vzz_1e21_V_per_m2": -1.82, "asymmetry": 0.76, "isotope": "17O", "quadrupole_coupling_size_MHz": 1.12, "highest_NQR_line_MHz": 0.309}}}, "structure": {"origin_choice": 2, "cell": {"a": 4.776, "c": 11.037}, "sites": [["Na", "4a", 0, 0.75, 0.125], ["Ce", "4b", 0, 0.25, 0.375], ["O", "8e", 0, 0.25, 0.1555]], "relaxed_in": "r²SCAN+U (U = 1 eV on Ce)", "starting_structure": "a calculated one from the Materials Project"}, "ground_state": {"method": "r²SCAN+U", "program": "dft", "energy_above_hull_meV_per_atom": 0, "magnetic_order": "antiferromagnetic"}, "notes_on_the_results": {"notes": ["In 10²¹ V/m², Vzz comes out as −1.28 (asymmetry 0.00) at Ce. That isn't given as a value, since the f shell may be partly filled, and this calculation can't be relied on for which of its orbitals are filled.", "The remaining notes are on the crystal's structure and ground state.", "Learned potentials relaxed some other structures of this formula and put them higher, and DFT didn't calculate them, so one may still be lower.", "The electrons with a U may settle in several states, and this is the lowest that a search found in this cell."]}, "run_times": {"this_property": ["r²SCAN+U single point with electric field gradients (8 atoms, 288 k-points, spin-polarised): 37 s on 4 vCPUs (AMD EPYC)."]}}